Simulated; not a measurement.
{"formula": "BaMg2P2", "space_group": "P-3m1", "property": "point defect", "of": {"defect": "C on P's site"}, "method": {"name": "HSE06 supercell at one k-point, with the atoms held where r²SCAN+rVV10 left them after a search in PBEsol, and corrected for its size, with a higher spin's energy counted from its closed shell's by a second code", "program": "VASP 6.6.1, with our DFT code for the band gap and the permittivities, our DFT code for the energy of a higher spin against its closed shell, and pydefect 0.10.1 for the correction", "known_error": "Only two deep acceptors' levels were checked, which were 0.06 and 0.13 eV deeper than measured. None of those checks against measurement had a state whose energy was counted from its closed shell's by a second code, as one is here."}, "notes": ["Charges from +3 to −1 were calculated, in a supercell of 50 atoms whose images lie 10.7 Å apart. There, at one mean-value k-point, away from Γ, VASP relaxed 17 defect structures with PBEsol, and then, with r²SCAN+rVV10, the best at each charge that the defect held. A relaxation stops, often at its first step in the second functional, once it is predicted to gain under 4 meV more in the first or 8 meV in the second, and that gain is counted. One that runs out of steps may have up to 50 meV left. The size correction (after Kumagai and Oba) uses a static permittivity of 13.3 to 15.6 by axis.", "The remaining notes are on the crystal's structure and ground state.", "The gap in r²SCAN+rVV10 is typically 20 to 30% too narrow, by our tests."], "values": {"host_band_gap_eV": 1.79, "stable_charges": null, "transition_levels": [{"charges": "+3/+1", "above_valence_band_eV": null, "below_conduction_band_eV": null}, {"charges": "+1/0", "above_valence_band_eV": 0.2, "below_conduction_band_eV": 1.59}, {"charges": "0/-1", "above_valence_band_eV": 0.76, "below_conduction_band_eV": 1.02}]}, "structure": {"cell": {"a": 4.354, "c": 7.581}, "sites": [["Ba", "1a", 0, 0, 0], ["Mg", "2d", "1/3", "2/3", 0.3772], ["P", "2d", "1/3", "2/3", 0.7231]], "relaxed_in": "r²SCAN+rVV10", "starting_structure": "a calculated one from the Materials Project"}, "ground_state": {"method": "r²SCAN+rVV10", "program": "our DFT code", "energy_above_hull_meV_per_atom": 0, "magnetic_order": "none"}, "notes_on_the_results": {"notes": ["VASP then ran HSE06 on five of the defect's structures and on the perfect cell, with the atoms held. Those are the states that were stable in r²SCAN or might become so, and the hybrid hasn't tested any other charge. The valence-band top is the perfect cell's highest level, moved by r²SCAN's step from its k-point to the true top, and the gap of 1.8 eV is HSE06's by our DFT code.", "As the Fermi level rises through the gap, the defect's charge seems to go from +3 to +1, then 0, then −1. (+3/+1) isn't settled: at a charge of +2, a further electron may well be held like the one before it, but this method can't show by how much. Whatever that state's energy, the charges +3 and +1 cross 0.07 eV above the valence-band top and 1.72 eV below the conduction-band bottom. The charge of +1 may not be stable at all, since the state at a charge of +2 may lie lower. (+1/0) lies 0.20 eV above the valence-band top and 1.59 eV below the conduction-band bottom. (0/−1) lies 0.76 eV above the valence-band top and 1.02 eV below the conduction-band bottom.", "At a charge of −1, it has 4 Mg at 2.28 to 2.38 Å and 3 Ba at 3.22 to 3.26 Å, where P had 4 Mg at 2.63 Å and 3 Ba at 3.27 Å. At a charge of 0, with one unpaired electron and 70% of the atoms' spin on one C, it has 4 Mg at 2.32 to 2.38 Å and 3 Ba at 3.42 Å, where P had 4 Mg at 2.63 Å and 3 Ba at 3.27 Å. At a charge of +1, with two unpaired electrons and 71% of the atoms' spin on one C, it has 4 Mg at 2.35 to 2.50 Å and 1 Ba at 3.44 Å, where P had 4 Mg at 2.63 Å and 3 Ba at 3.27 Å (of which 2 Ba are now 3.50 to 3.60 Å away), and lies 0.3 Å off the site. At a charge of +3, with two unpaired electrons and 57% of the atoms' spin on one C and one P, it has 1 P at 1.68 Å and 2 Mg at 2.07 to 2.23 Å, where P had 4 Mg at 2.63 Å and 3 Ba at 3.27 Å (of which 3 Ba are now 4.65 to 5.43 Å away and 2 Mg are now 4.57 Å away), and lies 3.1 Å off the site.", "Where a closed shell's last filled and first empty orbitals lay close in energy and were at least partly localised, our DFT code relaxed it in r²SCAN+rVV10 both without spin and as a triplet. For the charge of +3, where they lay 0.68 eV apart, the triplet was then relaxed in VASP too, and there it lies 0.36 eV lower than the closed shell, and so takes its place. Our DFT code then ran HSE06 on both spins, each held at its own structure in r²SCAN+rVV10. The higher spin's energy is VASP's for the closed shell plus our DFT code's difference, and its atoms' spins are our DFT code's, by Hirshfeld's partition. In HSE06 the triplet at +3 is 0.25 eV lower than the closed shell, and takes its place. No state with opposed spins and no net moment was sought.", "No charge more positive than +3 was calculated, though it may reach one, so a level may be missing. Each charge's spin was chosen at a k-point that splits degenerate levels, and in PBEsol unless another came close there or a triplet was run as above, so a higher one may be the true one. At a charge of +3 it has moved so far that it is really an interstitial beside a vacancy. Only the nearest neighbours are listed, so longer bonds may be left out."]}, "run_times": {"this_property": ["Our DFT code, r²SCAN single point, 2 runs (5 atoms): 5 s (81 k-points) and 7 s (375 k-points) on 4 vCPUs (AMD EPYC).", "Our DFT code, r²SCAN single point with band energies, 4 runs (5 atoms): from 4 s (81 k-points, bands at 12 k-points) to 7 s (81 k-points, bands at 68 k-points) on 4 vCPUs (AMD EPYC), summing to 23 s.", "Our DFT code, HSE06 single point (5 atoms, 144 k-points): 18 s on 16 vCPUs (AMD EPYC).", "Our DFT code, r²SCAN DFPT Γ-point phonons, permittivity and Born charges with their ground state (5 atoms, 144 k-points, further k-points of its own for the field's response): 20 s on 16 vCPUs (AMD EPYC).", "pydefect, finite-size charge corrections, 31 runs: 2 to 4 s each on 4 vCPUs, summing to 67 s.", "Our DFT code, r²SCAN+rVV10 relaxation of a supercell's atoms, to compare its spins, 2 runs (50 atoms, 1 k-point): 69 s (3 steps) and 8.7 min (spin-polarised, 12 steps) on 4 vCPUs (Intel Xeon).", "Our DFT code, HSE06 single point of a supercell, to compare its spins, 2 runs (50 atoms, 1 k-point): 65 s and 3.2 min (spin-polarised) on 4 vCPUs (Intel Xeon).", "Its runs, timed or not, include those on the perfect crystal, and the semilocal search for the defect's structures."]}}